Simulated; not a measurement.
{"formula": "Zr2Ni3Si", "space_group": "P6_3/mmc", "property": "plasma frequency and Fermi velocity", "method": {"name": "r²SCAN", "program": "The DFT code and BoltzTraP2 26.3.1", "known_error": "In our tests on 28 metals, its plasma frequencies missed the measured ones by 13% in the median and were mostly too high, most of all in the magnets Fe and FeSn, at 1.7 and 2.6 times the measured."}, "notes": ["BoltzTraP2 interpolated the bands from 11544 irreducible k-points. The sums over the Fermi surface are at 300 K, without spin–orbit coupling. The plasma frequency is Drude's, unscreened. All electrons are taken to have one mean free path λ, which isn't calculated. Correlations that make electrons heavier are left out."], "structure": {"cell": {"a": 5.001, "c": 7.748}, "sites": [["Zr", "4f", "1/3", "2/3", 0.0534], ["Ni", "6h", 0.8328, 0.6656, 0.25], ["Si", "2a", 0, 0, 0]], "relaxed_in": "r²SCAN", "starting_structure": "a calculated one from the Materials Project"}, "values": {"plasma_frequency_eV": 2.61, "rms_fermi_velocity_1e5_m_per_s": 2.13, "resistivity_times_mean_free_path_1e-16_ohm_m2": 17.6, "lowest_plasma_frequency_eV": 2.45, "highest_plasma_frequency_eV": 2.69, "resistivity_times_mean_free_path_along_best_axis_1e-16_ohm_m2": 15.5, "resistivity_times_mean_free_path_along_worst_axis_1e-16_ohm_m2": 24.0}, "ground_state": {"method": "r²SCAN", "program": "dft", "energy_above_hull_meV_per_atom": 52, "magnetic_order": "none"}, "notes_on_the_results": {"notes": ["The plasma frequency is 2.69 eV in the ab plane and 2.45 along c, with a root mean square of 2.61. On their own k-mesh, these sums have 0.81 states per eV and atom at the Fermi level.", "The resistivity times λ is 15.5 × 10⁻¹⁶ Ω m² in the ab plane and 24.0 along c, with a harmonic mean of 17.6."]}, "run_times": {"this_property": ["r²SCAN single point with band energies (12 atoms, 320 k-points, bands at 48 k-points): 12 s on 4 vCPUs (AMD EPYC).", "r²SCAN single point with band energies, 29 runs (12 atoms, 320 k-points): from 10 s (bands at 105 k-points) to 29 s (bands at 888 k-points) on 16 vCPUs (AMD EPYC), summing to 11 min.", "BoltzTraP2, band interpolation and Boltzmann transport, 5 runs (12 atoms): from 5 s (10 bands, 48 irreducible k-points) to 30 s (10 bands, 1,651 irreducible k-points) on 4 vCPUs (AMD EPYC), summing to 57 s.", "BoltzTraP2, band interpolation and Boltzmann transport, 2 runs (12 atoms, 10 bands): 2.0 min (4,131 irreducible k-points) and 15 min (11,544 irreducible k-points) on 32 vCPUs (AMD EPYC).", "Together these used 12 vCPU-hours."]}}